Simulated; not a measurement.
{"formula": "Cs2NaFeF6", "space_group": "Fm-3m", "property": "shifts of the vibrations at Γ with pressure", "method": {"name": "harmonic modes at Γ, from force constants by displacements in r²SCAN+U, in cells with 2% less and more volume, with the shape and atoms relaxed, in the same magnetic order", "program": "The DFT code, with our own scripts for the modes and their slopes", "known_error": "We haven't tested a magnet's slopes against measurement, but in 14 insulators without moments, half of 62 measured slopes, all under 10 cm⁻¹ per GPa, were met within 0.4."}, "notes": ["A Grüneisen parameter is −d ln ν/d ln V, and a slope is that times the frequency over the bulk modulus, both at zero pressure and 0 K.", "In our tests, two codes' Grüneisen parameters differed by up to 0.15 for lines above 170 cm⁻¹, and mostly by up to 0.4 for those from 90 to 150, and none under 90 was compared. For a line near 90 cm⁻¹ that pressure softens fast, they were −5.9 and −4.4.", "Polar modes are taken at their transverse frequencies.", "The magnetic order lowers the symmetry, and so splits some lines. Their means are given.", "The remaining notes are on the crystal's structure and ground state.", "The measured crystal that matches it was made under high pressure, and may be only metastable at normal pressure.", "In our tests on five chlorides and bromides, the gap in r²SCAN with a U was up to 1.5 eV too narrow. We have tested no fluoride, whose gap may be several eV too narrow.", "r²SCAN+U can choose the wrong magnetic order, or give one to a crystal that really has none."], "values": {"highest_mode_slope_cm-1_per_GPa": 7.0, "highest_mode_gruneisen_parameter": 0.61, "least_gruneisen_parameter_of_modes_from_50_cm-1": 0.35, "modes": [{"frequency_cm-1": 82, "symmetry": "T2g", "allowed_in": "Raman", "gruneisen_parameter": 1.7, "slope_cm-1_per_GPa": 3.2, "kinetic_energy_and_motion": "Cs 99%"}, {"frequency_cm-1": 115, "symmetry": "T1u", "allowed_in": "infrared", "gruneisen_parameter": 2.2, "slope_cm-1_per_GPa": 6.0, "kinetic_energy_and_motion": "Cs 42%, F 33%, Fe 18%"}, {"frequency_cm-1": 130, "symmetry": "T1g", "allowed_in": "neither Raman nor infrared", "gruneisen_parameter": 2.0, "slope_cm-1_per_GPa": 6.1, "kinetic_energy_and_motion": "F 100%; turns FeF₆ groups"}, {"frequency_cm-1": 162, "symmetry": "T1u", "allowed_in": "infrared", "gruneisen_parameter": 3.6, "slope_cm-1_per_GPa": 14.0, "kinetic_energy_and_motion": "Na 87%"}, {"frequency_cm-1": 184, "symmetry": "T2u", "allowed_in": "neither Raman nor infrared", "gruneisen_parameter": 1.07, "slope_cm-1_per_GPa": 4.6, "kinetic_energy_and_motion": "F 100%; bends FeF₆ groups"}, {"frequency_cm-1": 251, "symmetry": "T2g", "allowed_in": "Raman", "gruneisen_parameter": 0.6, "slope_cm-1_per_GPa": 3.5, "kinetic_energy_and_motion": "F 99%; bends FeF₆ groups"}, {"frequency_cm-1": 261, "symmetry": "T1u", "allowed_in": "infrared", "gruneisen_parameter": 0.35, "slope_cm-1_per_GPa": 2.1, "kinetic_energy_and_motion": "F 68%, Fe 30%; bends FeF₆ groups"}, {"frequency_cm-1": 326, "symmetry": "Eg", "allowed_in": "Raman", "gruneisen_parameter": 1.12, "slope_cm-1_per_GPa": 8.6, "kinetic_energy_and_motion": "F 100%; stretches Fe–F antisymmetrically"}, {"frequency_cm-1": 424, "symmetry": "T1u", "allowed_in": "infrared", "gruneisen_parameter": 0.76, "slope_cm-1_per_GPa": 7.6, "kinetic_energy_and_motion": "F 62%, Fe 38%; stretches Fe–F antisymmetrically"}, {"frequency_cm-1": 487, "symmetry": "A1g", "allowed_in": "Raman", "gruneisen_parameter": 0.61, "slope_cm-1_per_GPa": 7.0, "kinetic_energy_and_motion": "F 100%; stretches Fe–F symmetrically"}], "bulk_modulus_GPa": 42}, "structure": {"cell": {"a": 8.721}, "sites": [["Cs", "8c", 0.25, 0.25, 0.25], ["Na", "4a", 0, 0, 0], ["Fe", "4b", 0.5, 0.5, 0.5], ["F", "24e", 0.275, 0, 0]], "relaxed_in": "r²SCAN+U (U = 2.5 eV on Fe)", "starting_structure": "a measured one from the Crystallography Open Database"}, "ground_state": {"method": "r²SCAN+U", "program": "dft", "energy_above_hull_meV_per_atom": 0, "magnetic_order": "antiferromagnetic"}, "notes_on_the_results": {"notes": ["A separate calculation of its harmonic spectrum, by frozen waves, found no imaginary mode at its own wavevectors."]}, "run_times": {"this_property": ["r²SCAN+U relaxation in a fixed cell, 5 runs (20 atoms, 108 k-points, spin-polarised): from 11 s (1 step) to 17 s (3 steps) on 16 vCPUs (AMD EPYC), summing to 69 s.", "r²SCAN+U finite-difference Γ-point phonons with their ground state, 3 runs (20 atoms, 36 k-points, spin-polarised): 36 s to 2.3 min each on 16 vCPUs, summing to 4.8 min.", "Together these used 95 vCPU-minutes."]}}